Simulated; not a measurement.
{"formula": "MgAl2O4", "space_group": "Fd-3m", "property": "an insulator's gap by GW with its levels iterated, and r²SCAN's screening held", "method": {"name": "evGW₀, starting from the crystal as relaxed in r²SCAN", "program": "VASP 6.6.1; our DFT code", "as_run": ["evGW₀, by VASP on top of our DFT code's G₀W₀, on the structure that r²SCAN relaxed in our DFT code, without spin–orbit coupling or phonons. The levels in G are iterated, while the orbitals and the screening stay r²SCAN's."], "by_quantity": ["band gap, least direct gap: evGW₀"], "in_general": "The quasiparticle levels are put back into the Green's function until they reproduce themselves, while the orbitals and the screening stay r²SCAN's. That suits s and p semiconductors, and fails where r²SCAN's bands are poor. Spin–orbit coupling and phonons are left out. On nine simple solids it missed measured gaps, with phonons' effect removed, by 0.1 eV on average and 0.4 at worst. Our DFT code calculates the first step and VASP the further cycles. Our own scripts extrapolate the first step in plane waves and k-points, add the cycles' change, and interpolate onto denser bands."}, "notes": ["evGW₀, by VASP on top of our DFT code's G₀W₀, on the structure that r²SCAN relaxed in our DFT code, without spin–orbit coupling or phonons. The levels in G are iterated, while the orbitals and the screening stay r²SCAN's."], "caution": "Some of these results are doubtful; see the notes after them.", "values": {"band_gap_by_evGW₀_in_eV": 9.07, "least_direct_gap_by_evGW₀_in_eV": 9.07}, "structure": {"origin_choice": 2, "cell": {"a": 8.084}, "sites": [["Mg", "8a", 0.125, 0.125, 0.125], ["Al", "16d", 0.5, 0.5, 0.5], ["O", "32e", 0.2636, 0.2636, 0.2636]], "relaxed_in": "r²SCAN", "starting_structure": "a measured one from the Crystallography Open Database"}, "notes_on_the_results": {"notes": ["Band gap by evGW₀: 9.07 eV, direct, at Γ. Other k-points, in another valley or along a flat band, lie so near an edge in energy that whether the gap is direct is too close to tell.", "Between the two edge states r²SCAN gives a gap of 6.21 eV, one step of GW from it gives 8.74 and evGW₀ gives 9.07.", "One step keeps only the share Z of the correction, 0.82 at the top and 0.87 at the bottom, and iterating the levels restores part of the rest.", "Convergence: the first step is our DFT code's, extrapolated in its k-mesh and basis, with a remainder that is fitted to higher cutoffs in small cells. What the cycles add to it is VASP's, on 16 k-points with the screening cut off at 100 eV. The numerical error is about ±0.09 eV, its largest part from the first step's extrapolations."], "on_the_method": {"caveats": ["The numerical error is about ±0.09 eV, its largest part from the first step's extrapolations."], "uncertainty_of_the_calculation": {"band gap": "0.09 eV"}}}, "run_times": {"this_calculation": ["Our DFT code, G₀W₀@r²SCAN quasiparticle energies with their ground state, 5 runs (14 atoms): from 8 s (4 k-points, 340 bands, 100 eV screening cutoff) to 2.0 min (4 k-points, 1,313 bands, 260 eV screening cutoff) on 4 vCPUs (Intel Xeon), summing to 4.2 min.", "Our DFT code, G₀W₀@r²SCAN quasiparticle energies with their ground state (14 atoms, 4 k-points, 2,455 bands, 400 eV screening cutoff): 3.4 min on 16 vCPUs (Intel Xeon).", "Our DFT code, r²SCAN single point with band energies (14 atoms, 4×4×4 k-mesh, bands at 4 k-points): 2 s on 4 vCPUs (Intel Xeon)."]}}